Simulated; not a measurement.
{"series": "Responses to fields and strains: Wurtzites with 4 La on cation sites, in a cell of 48 formula units, stress-free", "what_changes": "the host", "about": "These values are gathered from the members' own records, and the series may have further members that aren't given here. A pair of members is compared in the methods that have both. The methods disagree on it if two put it in opposite orders, each by more than any stated margin, and it's otherwise too close to tell if one is within that margin. Signs are counted likewise. A percentage is null where the mean size is within the margin. Agreement between methods doesn't show that they're right.", "quantities": [{"quantity": "the wurtzite phase's static permittivity along c", "methods_and_checks": [{"for": ["AlN", "Al0.75Sc0.25N", "Al0.67Sc0.33N", "Al0.83Sc0.17N"], "about": "DFT, for one domain at 0 K, from structures that the learned potential PET-MAD proposed. Each functional has its own relaxations. Against measurements, the static permittivity of stress-free cells in r²SCAN+rVV10 had errors of −35 to +15% (9 values) in AlN and its alloys."}, {"for": ["GaN", "Ga0.75Sc0.25N"], "about": "DFT, for one domain at 0 K, from structures that the learned potential PET-MAD proposed. Each functional has its own relaxations. Against measurements, the static permittivity of stress-free cells in r²SCAN+rVV10 had errors of +0 to +1% (2 values) in GaN."}], "members": [{"member": "AlN", "r²SCAN+rVV10": 11.33, "r²SCAN": 11.35, "PBEsol": 12.11, "LDA": 11.85, "HSE06": 11.18}, {"member": "GaN", "r²SCAN+rVV10": 12.43, "r²SCAN": 12.54, "PBEsol": 13.23, "LDA": 12.72, "HSE06": 12.05}, {"member": "Al0.75Sc0.25N", "r²SCAN+rVV10": 14.72, "r²SCAN": 14.78, "PBEsol": 15.78, "LDA": 15.56, "HSE06": 14.46}, {"member": "Al0.67Sc0.33N", "r²SCAN+rVV10": 15.11, "r²SCAN": 15.14, "PBEsol": 16.21, "LDA": 16.01, "HSE06": 14.72}, {"member": "Al0.83Sc0.17N", "r²SCAN+rVV10": 13.42, "r²SCAN": 13.44, "PBEsol": 14.35, "LDA": 14.13, "HSE06": 13.17}, {"member": "Ga0.75Sc0.25N", "r²SCAN+rVV10": 15.19, "r²SCAN": 15.2, "PBEsol": 16.09, "LDA": 15.8, "HSE06": 14.5}], "agreement": {"margin": 0.05, "all methods": {"on_each_member's_sign": {"agree": 6, "disagree": 0}, "on_each_pair's_order": {"agree": 13, "disagree": 1, "too_close_to_tell": 1}}, "r²SCAN against r²SCAN+rVV10": {"on_each_member's_sign": {"agree": 6, "disagree": 0}, "on_each_pair's_order": {"agree": 15, "disagree": 0}, "mean_difference": 0.0417, "mean_absolute_difference_as_percent_of_the_mean_size": 0.3, "mean_absolute_difference_in_changes_between_members_as_percent_of_their_mean_size": 2.2}, "PBEsol against r²SCAN+rVV10": {"on_each_member's_sign": {"agree": 6, "disagree": 0}, "on_each_pair's_order": {"agree": 14, "disagree": 1}, "mean_difference": 0.928, "mean_absolute_difference_as_percent_of_the_mean_size": 6.8, "mean_absolute_difference_in_changes_between_members_as_percent_of_their_mean_size": 8.4}, "LDA against r²SCAN+rVV10": {"on_each_member's_sign": {"agree": 6, "disagree": 0}, "on_each_pair's_order": {"agree": 14, "disagree": 1}, "mean_difference": 0.645, "mean_absolute_difference_as_percent_of_the_mean_size": 4.7, "mean_absolute_difference_in_changes_between_members_as_percent_of_their_mean_size": 14.4}, "HSE06 against r²SCAN+rVV10": {"on_each_member's_sign": {"agree": 6, "disagree": 0}, "on_each_pair's_order": {"agree": 13, "disagree": 1, "too_close_to_tell": 1}, "mean_difference": -0.353, "mean_absolute_difference_as_percent_of_the_mean_size": 2.6, "mean_absolute_difference_in_changes_between_members_as_percent_of_their_mean_size": 11.3}}}, {"quantity": "the wurtzite phase's e33, in C/m²", "methods_and_checks": [{"for": ["AlN", "Al0.75Sc0.25N", "Al0.67Sc0.33N", "Al0.83Sc0.17N"], "about": "DFT, for one domain at 0 K, from structures that the learned potential PET-MAD proposed. Each functional has its own relaxations. Against measurements, the constants e of stress-free cells in r²SCAN+rVV10 had errors of −13 to +24% (14 values) in AlN and its alloys."}, {"for": ["GaN", "Ga0.75Sc0.25N"], "about": "DFT, for one domain at 0 K, from structures that the learned potential PET-MAD proposed. Each functional has its own relaxations. This quantity wasn't checked against measurements in GaN."}], "members": [{"member": "AlN", "r²SCAN+rVV10": 1.5, "r²SCAN": 1.45, "PBEsol": 1.61, "LDA": 1.68, "HSE06": 1.52}, {"member": "GaN", "r²SCAN+rVV10": 0.92, "r²SCAN": 0.85, "PBEsol": 0.93, "LDA": 0.99, "HSE06": 0.9}, {"member": "Al0.75Sc0.25N", "r²SCAN+rVV10": 2.26, "r²SCAN": 2.2, "PBEsol": 2.44, "LDA": 2.54, "HSE06": 2.29}, {"member": "Al0.67Sc0.33N", "r²SCAN+rVV10": 2.4, "r²SCAN": 2.32, "PBEsol": 2.55, "LDA": 2.65, "HSE06": 2.38}, {"member": "Al0.83Sc0.17N", "r²SCAN+rVV10": 2.05, "r²SCAN": 1.99, "PBEsol": 2.2, "LDA": 2.3, "HSE06": 2.07}, {"member": "Ga0.75Sc0.25N", "r²SCAN+rVV10": 1.87, "r²SCAN": 1.76, "PBEsol": 1.89, "LDA": 2.03, "HSE06": 1.76}], "agreement": {"margin": 0.015, "all methods": {"on_each_member's_sign": {"agree": 6, "disagree": 0}, "on_each_pair's_order": {"agree": 15, "disagree": 0}}, "r²SCAN against r²SCAN+rVV10": {"on_each_member's_sign": {"agree": 6, "disagree": 0}, "on_each_pair's_order": {"agree": 15, "disagree": 0}, "mean_difference": -0.0717, "mean_absolute_difference_as_percent_of_the_mean_size": 3.9, "mean_absolute_difference_in_changes_between_members_as_percent_of_their_mean_size": 3.8}, "PBEsol against r²SCAN+rVV10": {"on_each_member's_sign": {"agree": 6, "disagree": 0}, "on_each_pair's_order": {"agree": 15, "disagree": 0}, "mean_difference": 0.103, "mean_absolute_difference_as_percent_of_the_mean_size": 5.6, "mean_absolute_difference_in_changes_between_members_as_percent_of_their_mean_size": 13.0}, "LDA against r²SCAN+rVV10": {"on_each_member's_sign": {"agree": 6, "disagree": 0}, "on_each_pair's_order": {"agree": 15, "disagree": 0}, "mean_difference": 0.198, "mean_absolute_difference_as_percent_of_the_mean_size": 10.8, "mean_absolute_difference_in_changes_between_members_as_percent_of_their_mean_size": 14.1}, "HSE06 against r²SCAN+rVV10": {"on_each_member's_sign": {"agree": 6, "disagree": 0}, "on_each_pair's_order": {"agree": 15, "disagree": 0}, "mean_difference": -0.0133, "mean_absolute_difference_as_percent_of_the_mean_size": 2.0, "mean_absolute_difference_in_changes_between_members_as_percent_of_their_mean_size": 8.7}}}, {"quantity": "the wurtzite phase's d33 with its plane clamped, in pm/V", "methods_and_checks": [{"for": ["AlN", "Al0.75Sc0.25N", "Al0.67Sc0.33N", "Al0.83Sc0.17N"], "about": "DFT, for one domain at 0 K, from structures that the learned potential PET-MAD proposed. Each functional has its own relaxations. Against measurements, the constants d of stress-free cells in r²SCAN+rVV10 had errors of −22 to +28% (9 values) in AlN and its alloys."}, {"for": ["GaN", "Ga0.75Sc0.25N"], "about": "DFT, for one domain at 0 K, from structures that the learned potential PET-MAD proposed. Each functional has its own relaxations. This quantity wasn't checked against measurements in GaN."}], "members": [{"member": "AlN", "r²SCAN+rVV10": 4.46, "r²SCAN": 4.31, "PBEsol": 5.19, "LDA": 5.15, "HSE06": 4.53}, {"member": "GaN", "r²SCAN+rVV10": 2.73, "r²SCAN": 2.57, "PBEsol": 2.93, "LDA": 2.92, "HSE06": 2.69}, {"member": "Al0.75Sc0.25N", "r²SCAN+rVV10": 9.66, "r²SCAN": 9.45, "PBEsol": 11.58, "LDA": 11.49, "HSE06": 9.95}, {"member": "Al0.67Sc0.33N", "r²SCAN+rVV10": 11.23, "r²SCAN": 10.92, "PBEsol": 13.16, "LDA": 13.09, "HSE06": 11.29}, {"member": "Al0.83Sc0.17N", "r²SCAN+rVV10": 7.99, "r²SCAN": 7.75, "PBEsol": 9.48, "LDA": 9.49, "HSE06": 8.17}, {"member": "Ga0.75Sc0.25N", "r²SCAN+rVV10": 8.33, "r²SCAN": 7.84, "PBEsol": 8.98, "LDA": 9.18, "HSE06": 7.74}], "agreement": {"margin": 0.05, "all methods": {"on_each_member's_sign": {"agree": 6, "disagree": 0}, "on_each_pair's_order": {"agree": 14, "disagree": 1}}, "r²SCAN against r²SCAN+rVV10": {"on_each_member's_sign": {"agree": 6, "disagree": 0}, "on_each_pair's_order": {"agree": 15, "disagree": 0}, "mean_difference": -0.26, "mean_absolute_difference_as_percent_of_the_mean_size": 3.5, "mean_absolute_difference_in_changes_between_members_as_percent_of_their_mean_size": 3.7}, "PBEsol against r²SCAN+rVV10": {"on_each_member's_sign": {"agree": 6, "disagree": 0}, "on_each_pair's_order": {"agree": 14, "disagree": 1}, "mean_difference": 1.15, "mean_absolute_difference_as_percent_of_the_mean_size": 15.6, "mean_absolute_difference_in_changes_between_members_as_percent_of_their_mean_size": 22.6}, "LDA against r²SCAN+rVV10": {"on_each_member's_sign": {"agree": 6, "disagree": 0}, "on_each_pair's_order": {"agree": 14, "disagree": 1}, "mean_difference": 1.15, "mean_absolute_difference_as_percent_of_the_mean_size": 15.6, "mean_absolute_difference_in_changes_between_members_as_percent_of_their_mean_size": 21.3}, "HSE06 against r²SCAN+rVV10": {"on_each_member's_sign": {"agree": 6, "disagree": 0}, "on_each_pair's_order": {"agree": 14, "disagree": 1}, "mean_difference": -0.005, "mean_absolute_difference_as_percent_of_the_mean_size": 2.8, "mean_absolute_difference_in_changes_between_members_as_percent_of_their_mean_size": 8.7}}}, {"quantity": "the wurtzite phase's thickness coupling kt², in %", "methods_and_checks": [{"for": ["AlN", "Al0.75Sc0.25N", "Al0.67Sc0.33N", "Al0.83Sc0.17N"], "about": "DFT, for one domain at 0 K, from structures that the learned potential PET-MAD proposed. Each functional has its own relaxations. Against measurements, the coupling of stress-free cells in r²SCAN+rVV10 had errors of −4 to +94% (7 values) in AlN and its alloys."}, {"for": ["GaN", "Ga0.75Sc0.25N"], "about": "DFT, for one domain at 0 K, from structures that the learned potential PET-MAD proposed. Each functional has its own relaxations. This quantity wasn't checked against measurements in GaN."}], "members": [{"member": "AlN", "r²SCAN+rVV10": 6.3, "r²SCAN": 5.9, "PBEsol": 7.2, "LDA": 7.6, "HSE06": 6.5}, {"member": "GaN", "r²SCAN+rVV10": 2.2, "r²SCAN": 1.9, "PBEsol": 2.3, "LDA": 2.5, "HSE06": 2.2}, {"member": "Al0.75Sc0.25N", "r²SCAN+rVV10": 14.4, "r²SCAN": 13.7, "PBEsol": 16.8, "LDA": 17.5, "HSE06": 15.1}, {"member": "Al0.67Sc0.33N", "r²SCAN+rVV10": 16.7, "r²SCAN": 15.9, "PBEsol": 18.9, "LDA": 19.7, "HSE06": 17.1}, {"member": "Al0.83Sc0.17N", "r²SCAN+rVV10": 12.1, "r²SCAN": 11.5, "PBEsol": 14.1, "LDA": 14.9, "HSE06": 12.7}, {"member": "Ga0.75Sc0.25N", "r²SCAN+rVV10": 10.4, "r²SCAN": 9.3, "PBEsol": 10.6, "LDA": 11.7, "HSE06": 9.6}], "agreement": {"margin": 0.15, "all methods": {"on_each_member's_sign": {"agree": 6, "disagree": 0}, "on_each_pair's_order": {"agree": 15, "disagree": 0}}, "r²SCAN against r²SCAN+rVV10": {"on_each_member's_sign": {"agree": 6, "disagree": 0}, "on_each_pair's_order": {"agree": 15, "disagree": 0}, "mean_difference": -0.65, "mean_absolute_difference_as_percent_of_the_mean_size": 6.3, "mean_absolute_difference_in_changes_between_members_as_percent_of_their_mean_size": 5.4}, "PBEsol against r²SCAN+rVV10": {"on_each_member's_sign": {"agree": 6, "disagree": 0}, "on_each_pair's_order": {"agree": 15, "disagree": 0}, "mean_difference": 1.3, "mean_absolute_difference_as_percent_of_the_mean_size": 12.6, "mean_absolute_difference_in_changes_between_members_as_percent_of_their_mean_size": 18.9}, "LDA against r²SCAN+rVV10": {"on_each_member's_sign": {"agree": 6, "disagree": 0}, "on_each_pair's_order": {"agree": 15, "disagree": 0}, "mean_difference": 1.97, "mean_absolute_difference_as_percent_of_the_mean_size": 19.0, "mean_absolute_difference_in_changes_between_members_as_percent_of_their_mean_size": 20.9}, "HSE06 against r²SCAN+rVV10": {"on_each_member's_sign": {"agree": 6, "disagree": 0}, "on_each_pair's_order": {"agree": 15, "disagree": 0}, "mean_difference": 0.183, "mean_absolute_difference_as_percent_of_the_mean_size": 4.3, "mean_absolute_difference_in_changes_between_members_as_percent_of_their_mean_size": 9.6}}}, {"quantity": "the wurtzite phase's C33, in GPa", "methods_and_checks": [{"for": ["AlN", "Al0.75Sc0.25N", "Al0.67Sc0.33N", "Al0.83Sc0.17N"], "about": "DFT, for one domain at 0 K, from structures that the learned potential PET-MAD proposed. Each functional has its own relaxations. Against measurements, the stiffness of stress-free cells in r²SCAN+rVV10 had errors of −16 to +14% (19 values) in AlN and its alloys."}, {"for": ["GaN", "Ga0.75Sc0.25N"], "about": "DFT, for one domain at 0 K, from structures that the learned potential PET-MAD proposed. Each functional has its own relaxations. Against measurements, the stiffness of stress-free cells in r²SCAN+rVV10 had errors of −2 to +5% (5 values) in GaN."}], "members": [{"member": "AlN", "r²SCAN+rVV10": 337.0, "r²SCAN": 336.0, "PBEsol": 310.0, "LDA": 325.0, "HSE06": 335.0}, {"member": "GaN", "r²SCAN+rVV10": 337.0, "r²SCAN": 332.0, "PBEsol": 316.0, "LDA": 339.0, "HSE06": 336.0}, {"member": "Al0.75Sc0.25N", "r²SCAN+rVV10": 234.0, "r²SCAN": 233.0, "PBEsol": 211.0, "LDA": 221.0, "HSE06": 230.0}, {"member": "Al0.67Sc0.33N", "r²SCAN+rVV10": 213.0, "r²SCAN": 213.0, "PBEsol": 193.0, "LDA": 203.0, "HSE06": 211.0}, {"member": "Al0.83Sc0.17N", "r²SCAN+rVV10": 257.0, "r²SCAN": 257.0, "PBEsol": 232.0, "LDA": 242.0, "HSE06": 253.0}, {"member": "Ga0.75Sc0.25N", "r²SCAN+rVV10": 225.0, "r²SCAN": 224.0, "PBEsol": 210.0, "LDA": 221.0, "HSE06": 228.0}], "agreement": {"margin": 1.5, "all methods": {"on_each_member's_sign": {"agree": 6, "disagree": 0}, "on_each_pair's_order": {"agree": 13, "disagree": 1, "too_close_to_tell": 1}}, "r²SCAN against r²SCAN+rVV10": {"on_each_member's_sign": {"agree": 6, "disagree": 0}, "on_each_pair's_order": {"agree": 14, "disagree": 0, "too_close_to_tell": 1}, "mean_difference": -1.33, "mean_absolute_difference_as_percent_of_the_mean_size": 0.5, "mean_absolute_difference_in_changes_between_members_as_percent_of_their_mean_size": 2.9}, "PBEsol against r²SCAN+rVV10": {"on_each_member's_sign": {"agree": 6, "disagree": 0}, "on_each_pair's_order": {"agree": 13, "disagree": 0, "too_close_to_tell": 2}, "mean_difference": -21.8, "mean_absolute_difference_as_percent_of_the_mean_size": 8.2, "mean_absolute_difference_in_changes_between_members_as_percent_of_their_mean_size": 7.9}, "LDA against r²SCAN+rVV10": {"on_each_member's_sign": {"agree": 6, "disagree": 0}, "on_each_pair's_order": {"agree": 13, "disagree": 0, "too_close_to_tell": 2}, "mean_difference": -8.67, "mean_absolute_difference_as_percent_of_the_mean_size": 3.5, "mean_absolute_difference_in_changes_between_members_as_percent_of_their_mean_size": 11.6}, "HSE06 against r²SCAN+rVV10": {"on_each_member's_sign": {"agree": 6, "disagree": 0}, "on_each_pair's_order": {"agree": 14, "disagree": 0, "too_close_to_tell": 1}, "mean_difference": -1.67, "mean_absolute_difference_as_percent_of_the_mean_size": 1.0, "mean_absolute_difference_in_changes_between_members_as_percent_of_their_mean_size": 4.5}}}]}